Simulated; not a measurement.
{"material": "amorphous Ge₄₇In₉S₃₀Te₁₄", "family": "selector and phase-change alloys", "design": {"base": "Ge", "second": "Te", "second_percent": 14, "third": "S", "third_percent": 30, "fourth": "In", "fourth_percent": 9}, "nominal_atomic_percent": {"Ge": 47.0, "In": 9.0, "S": 30.0, "Te": 14.0}, "method": "One cell of this glass, which learned potentials quenched from the melt and DFT then relaxed. One cell's values scatter about the glass's. The melts were cooled under a load, which was chosen to bring six trial glasses near their measured densities. So fast a quench leaves more disorder than a real glass has, and the composition may really crystallise or unmix. VASP then calculated the cells in r²SCAN+rVV10 at one k-point, without spin. A cell counts as relaxed if no force is over 0.15 eV/Å. A learned potential proposes how the ions follow a strain or a field, and directions in which it slides are pinned. That can leave one cell's modulus a fifth too high. The moduli are Voigt's averages, an upper bound. Neighbours are counted within 0.4 Å of the sum of their covalent radii but not across four-membered rings, and their means are over the atoms. The mean bond length averages each kind of bond's median. The formation energy is from the elements' crystals and molecules, whose runs had their own cutoff and k-meshes, with no correction. The electrons' responses are plain r²SCAN's. The spectrum is of independent electrons on a finer mesh, with the empty bands raised by HSE06's shift. Tauc's line is fitted where α is 100,000 to 400,000 per cm. The index is at 1550 nm, from that spectrum alone. The index leaves out the defects' absorption, below the Tauc gap or under 0.25 eV in r²SCAN. A nearly gapless cell's index can be a fifth from the others'.", "check_against_measurements": {"summary": "Against measurements on chalcogenide films and glasses, this method's mean error, and its root-mean-square error in a change, were: density 3% low and 4% (32 cases, and 1 with no value); Young's modulus 14% low and 20% (32 cases); index 7% high and 11% (18 cases); dielectric constant κ 4% high and 24% (8 cases, and 2 with no value); Tauc gap 22% low and 29% (27 cases). Over amorphous materials of all sorts, they were 1% high and 2% for 50 bond lengths, and 1% high and 13% for 53 coordination numbers. Between like materials the Tauc gap did no better than predicting no change. There were too few cases to judge dielectric constant κ. No formation energy or thermal conductivity was compared.", "properties": {"density": {"bar": "met", "least_change_taken_as_resolved": "10%"}, "Young's modulus": {"bar": "missed, with an error in a change of 20%, against a bar of 13% and 44% for predicting no change", "least_change_taken_as_resolved": "22%"}, "refractive index": {"bar": "missed, with an error in a change of 11%, against a bar of 3.5% and 22% for predicting no change", "least_change_taken_as_resolved": "13%"}, "mean bond length": {"bar": "missed, with an error in a change of 2.7% among films, against a bar of 2% and 22% for predicting no change", "least_change_taken_as_resolved": "4%"}, "mean coordination number": {"bar": "missed, with an error in a change of 13% (15% among films), against a bar of 10% and 69% for predicting no change", "least_change_taken_as_resolved": "17%"}}, "failed": {"Tauc gap, between like materials": "an error in a change of 29%, against a bar of 9% and 24% for predicting no change"}}, "atoms_in_the_cell": {"Ge": 48, "In": 10, "S": 31, "Te": 14}, "density_g_per_cm3": 4.742, "youngs_modulus_gpa": 37.7, "mean_coordination": 3.184, "mean_bond_length_angstrom": 2.547, "formation_energy_ev_per_atom": -0.123, "static_dielectric_constant": 26.097, "refractive_index": 4.285, "tauc_gap_ev": 0.453, "bulk_modulus_gpa": 30.427, "shear_modulus_gpa": 14.573, "electronic_dielectric_constant": 14.169, "hse06_gap_between_levels_at_gamma_ev": 0.892, "failures": [], "structure_from_the_learned_potential": {"cubic_cell_side_angstrom": 13.737, "positions_angstrom": {"Ge": [[12.016, 1.367, 12.693], [3.085, 10.382, 10.177], [3.14, 1.655, 3.728], [5.486, 10.109, 9.692], [5.414, 11.523, 13.016], [13.73, 12.188, 0.982], [3.099, 6.096, 4.903], [11.413, 3.593, 6.643], [5.316, 12.471, 3.896], [7.355, 8.29, 13.138], [8.396, 11.096, 6.672], [9.479, 8.092, 8.729], [4.032, 6.097, 0.029], [1.263, 9.061, 0.263], [11.205, 7.573, 7.011], [2.467, 1.899, 1.261], [6.481, 3.13, 10.953], [11.5, 1.146, 3.625], [3.339, 12.275, 6.704], [2.827, 12.7, 9.15], [2.7, 10.166, 5.45], [10.367, 8.769, 0.846], [6.754, 1.286, 7.395], [3.989, 1.153, 12.955], [6.673, 11.914, 10.869], [1.021, 8.689, 6.664], [6.576, 9.504, 7.53], [0.083, 4.873, 8.183], [10.439, 13.294, 6.938], [9.856, 5.379, 13.094], [5.025, 6.168, 11.281], [4.793, 8.854, 5.973], [9.224, 11.793, 10.448], [3.097, 10.563, 12.665], [7.525, 5.901, 0.24], [13.068, 1.495, 10.407], [3.882, 3.73, 4.854], [9.764, 1.86, 9.927], [12.482, 0.596, 8.116], [7.911, 12.914, 1.123], [12.693, 7.808, 0.865], [2.063, 0.071, 5.301], [13.108, 6.098, 3.765], [0.647, 1.399, 6.726], [3.46, 10.485, 2.915], [9.86, 2.807, 13.071], [0.772, 11.902, 4.445], [1.789, 1.269, 9.953]], "In": [[4.374, 4.421, 8.959], [4.151, 7.069, 2.539], [7.92, 9.766, 3.039], [11.322, 10.289, 4.107], [10.517, 7.147, 11.036], [7.062, 5.496, 5.673], [1.377, 4.889, 11.834], [1.35, 8.439, 9.337], [6.292, 2.68, 1.932], [13.006, 11.604, 11.151]], "S": [[5.809, 8.435, 11.386], [9.355, 9.218, 12.498], [1.911, 12.255, 2.396], [5.86, 8.432, 3.965], [6.413, 9.915, 0.69], [2.276, 7.289, 12.739], [5.559, 13.208, 0.779], [7.627, 12.298, 3.454], [5.548, 12.439, 6.272], [1.92, 5.93, 9.419], [8.865, 7.599, 2.055], [10.186, 10.775, 1.863], [5.375, 1.1, 3.733], [8.99, 13.613, 8.879], [8.275, 1.691, 11.811], [12.675, 8.332, 3.136], [5.415, 4.578, 3.312], [5.35, 2.992, 13.43], [7.191, 5.349, 11.552], [12.44, 6.712, 8.641], [7.439, 7.46, 8.087], [12.241, 12.668, 4.354], [2.062, 2.582, 8.077], [12.545, 9.336, 6.337], [2.068, 8.587, 2.369], [9.745, 10.34, 8.504], [5.303, 3.247, 6.587], [0.955, 6.518, 5.758], [2.878, 2.723, 11.332], [4.383, 6.698, 6.676], [9.247, 9.422, 5.238]], "Te": [[12.68, 4.068, 10.606], [9.566, 1.733, 5.584], [10.972, 12.726, 12.748], [8.069, 3.49, 8.573], [8.981, 1.912, 1.741], [10.708, 5.781, 5.113], [13.013, 8.824, 11.318], [13.719, 12.03, 8.472], [13.56, 1.244, 1.301], [1.529, 12.711, 12.542], [5.376, 0.229, 9.821], [1.977, 4.49, 0.959], [11.929, 5.215, 0.981], [13.367, 2.925, 4.831]]}}, "structure_relaxed_by_dft": {"cubic_cell_side_angstrom": 13.744, "positions_angstrom": {"Ge": [[12.361, 1.435, 12.956], [3.109, 10.423, 10.211], [3.246, 1.726, 3.694], [5.533, 10.092, 9.807], [5.501, 11.508, 13.125], [0.043, 12.095, 1.055], [3.018, 6.223, 4.904], [11.191, 3.545, 6.693], [5.363, 12.585, 3.869], [7.307, 8.21, 13.227], [8.38, 11.16, 6.739], [9.36, 8.081, 8.826], [3.978, 6.229, 13.707], [1.32, 9.2, 0.13], [11.123, 7.49, 7.141], [2.547, 1.902, 1.241], [6.594, 3.096, 10.97], [11.439, 0.736, 3.582], [3.298, 12.421, 6.684], [3.023, 12.725, 9.162], [2.567, 10.256, 5.529], [10.318, 8.687, 0.932], [6.886, 1.676, 6.987], [3.981, 1.054, 12.84], [6.863, 11.759, 11.049], [0.944, 8.693, 6.79], [6.519, 9.608, 7.579], [0.057, 4.758, 8.186], [10.393, 13.307, 6.829], [9.936, 5.333, 13.157], [5.062, 6.066, 11.303], [4.697, 8.954, 6.031], [9.435, 11.957, 10.418], [3.112, 10.695, 12.682], [7.557, 5.787, 0.217], [13.049, 1.144, 10.312], [3.923, 3.862, 4.758], [9.804, 1.841, 9.778], [12.461, 0.608, 7.947], [8.03, 12.985, 1.192], [12.71, 7.874, 0.875], [2.022, 0.015, 5.046], [13.165, 6.118, 3.843], [0.582, 1.309, 6.497], [3.57, 10.458, 3.011], [10.028, 2.761, 13.149], [0.931, 11.823, 3.875], [1.76, 1.161, 9.748]], "In": [[4.262, 4.321, 8.926], [4.204, 7.14, 2.491], [7.905, 9.798, 3.085], [11.309, 10.212, 4.228], [10.533, 7.05, 11.063], [7.167, 5.897, 5.536], [1.38, 4.722, 11.785], [1.297, 8.468, 9.494], [6.228, 2.764, 1.786], [12.606, 11.862, 11.028]], "S": [[5.737, 8.366, 11.496], [9.296, 9.167, 12.602], [2.453, 12.226, 2.063], [5.878, 8.402, 4.1], [6.326, 9.801, 0.814], [2.228, 7.343, 12.633], [5.69, 13.246, 0.807], [7.692, 12.355, 3.539], [5.503, 12.515, 6.256], [1.85, 5.897, 9.466], [8.809, 7.55, 2.161], [10.166, 10.702, 1.961], [5.509, 1.232, 3.741], [8.857, 13.628, 8.835], [8.444, 1.732, 11.783], [12.785, 8.376, 3.217], [5.37, 4.727, 3.151], [5.298, 2.978, 13.25], [7.283, 5.334, 11.53], [12.236, 6.443, 8.76], [7.303, 7.503, 8.157], [12.088, 12.584, 4.797], [2.119, 2.424, 7.827], [12.451, 9.283, 6.563], [2.147, 8.707, 2.24], [9.674, 10.338, 8.607], [5.481, 3.573, 6.405], [0.872, 6.529, 5.845], [2.867, 2.571, 11.203], [4.249, 6.817, 6.726], [9.171, 9.407, 5.332]], "Te": [[12.73, 3.792, 10.552], [9.407, 1.774, 5.478], [11.206, 12.824, 13.33], [8.149, 3.602, 8.494], [8.908, 2.025, 1.771], [10.715, 5.801, 5.126], [12.803, 8.968, 11.287], [13.638, 12.004, 8.372], [13.734, 1.125, 1.675], [1.363, 12.692, 12.478], [5.466, 13.737, 9.998], [1.974, 4.534, 0.877], [11.997, 5.224, 1.008], [13.026, 2.825, 4.764]]}}, "run_times": ["melt and quench on a learned NEP in LAMMPS, and an anneal on PET-MAD-S 1.6, 6 runs (97 to 103 atoms): 1,291 to 1,624 s each on 4 vCPUs (AMD EPYC).", "r²SCAN+rVV10 relaxation in VASP, 6 runs (97 to 103 atoms): 535 to 1,570 s each on 16 vCPUs (AMD EPYC).", "r²SCAN response to a field in VASP, 3 runs (97 to 103 atoms): 1,099 to 5,364 s each on 16 vCPUs (AMD EPYC, Intel Xeon).", "r²SCAN+rVV10 force constants in VASP, 3 runs (97 to 103 atoms): 403 to 616 s each on 16 vCPUs (AMD EPYC, Intel Xeon).", "r²SCAN+rVV10 elastic constants in VASP, 6 runs (97 to 103 atoms): 647 to 1,080 s each on 16 vCPUs (AMD EPYC, Intel Xeon).", "HSE06 levels in VASP, 4 runs (97 to 103 atoms): 124 to 220 s each on 16 vCPUs (AMD EPYC, Intel Xeon).", "r²SCAN optical spectrum in VASP, 4 runs (97 to 103 atoms): 290 to 543 s each on 16 vCPUs (AMD EPYC, Intel Xeon).", "r²SCAN response to a field in VASP, with no result: 3,273 s on 16 vCPUs (Intel Xeon)."]}